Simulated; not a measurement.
{"formula": "FrCuO", "space_group": "Cmcm", "property": "spin–orbit splittings at the band edges", "method": {"name": "r²SCAN with spin–orbit coupling", "program": "dft", "known_error": "In our tests on 11 semiconductors with no atom heavier than tellurium, r²SCAN's split-off energies were typically 5% under the measured ones (in Carrier and Wei, arXiv:cond-mat/0403409), while its gaps are usually too narrow, and its spin splittings have had only one test against measurement (Sakano et al., arXiv:1205.3005)."}, "notes": ["The bands, and so the gap, were made self-consistent with spin–orbit coupling, with no atom moved.", "The crystal has an inversion, which with time reversal keeps every level twofold, so no band's spins are split.", "Coordinates of k are in the reciprocal axes of the conventional cell.", "The remaining notes are on the crystal's structure and ground state.", "Nearly all the compounds of Fr from which the hull is built are copies of like elements' compounds, so a missing competing phase is likelier than usual.", "r²SCAN+rVV10 puts Cu's and Ag's filled d levels too high, so such a compound's gap is typically 0.8 to 1.5 eV too narrow, and can close."], "values": {"r²SCAN_gap_without_the_coupling_eV": 1.04, "r²SCAN_gap_with_the_coupling_eV": 1.04, "valence_top_at": "Γ", "conduction_bottom_at": "near k = (0, 0.23, 0)", "valence_spin_splitting_meV": 0, "valence_spin_splitting_coefficient_α_eV_Å": 0, "conduction_spin_splitting_meV": 0, "conduction_spin_splitting_coefficient_α_eV_Å": 0}, "structure": {"cell": {"a": 6.145, "b": 10.33, "c": 4.941}, "sites": [["Fr", "4c", 0, 0.3207, 0.25], ["Cu", "4a", 0, 0, 0], ["O", "4c", 0, 0.8715, 0.25]], "relaxed_in": "r²SCAN+rVV10", "starting_structure": "a guess, made by putting other elements into another crystal's structure, with its cell estimated from like compounds, by learned potentials and a fit to DFT's volumes"}, "ground_state": {"method": "r²SCAN+rVV10", "program": "dft", "energy_above_hull_meV_per_atom": 0, "magnetic_order": "none"}, "notes_on_the_results": {"notes": ["Without the coupling, neither edge is a threefold level that lies clear of the other bands, so no split-off energy is given."]}, "run_times": {"this_property": ["r²SCAN single point, 2 runs (6 atoms): 16 s (252 k-points) and 20 s (72 k-points) on 4 vCPUs (Intel Xeon).", "r²SCAN single point with band energies, 4 runs (6 atoms, 72 k-points): from 14 s (bands at 38 k-points) to 40 s (bands at 85 k-points) on 4 vCPUs (Intel Xeon), summing to 1.8 min.", "r²SCAN+SOC single point with band energies (6 atoms, 72 k-points, with a search for the band edges over many further k-points): 63 s on 16 vCPUs (Intel Xeon).", "Together these used 26 vCPU-minutes."]}}